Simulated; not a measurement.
{"formula": "LaSbO4", "space_group": "P2_1/c", "property": "band gap", "method": {"name": "HSE06, without phonons or spin–orbit coupling, but for the values that name the coupling", "program": "dft", "known_error": "In our tests on crystals other than halides to which it gave 4 to 6 eV, HSE06 missed 14 measured band gaps by 0.4 eV on average, nearly always too narrow, and 28 edges of absorption by as much, either way."}, "notes": ["HSE06's band edges were sought on its k-mesh, at points where the ground state's bands lie at or near their edges, and where its own levels pointed to a narrower gap. So a place that symmetry doesn't fix is usually taken from those bands, and is only rough.", "The change that spin–orbit coupling makes to the gap is from HSE06 made self-consistent with it.", "Coordinates of k are in the reciprocal axes of the conventional cell.", "The remaining notes are on the crystal's structure and ground state.", "A crystal with this formula and space group has been made, but this one began from another, predicted structure, and needn't have the same arrangement of atoms."], "values": {"band_gap_eV": 4.05, "gap_type": "indirect", "valence_top_at": "near k = (0.19, 0, −0.34)", "conduction_bottom_at": "Γ", "least_direct_gap_eV": 4.09, "least_direct_gap_at": "Γ", "band_gap_with_spin_orbit_eV": 4.05, "least_direct_gap_with_spin_orbit_eV": 4.09}, "structure": {"cell": {"a": 7.731, "b": 5.602, "c": 7.785, "beta": 101.72}, "sites": [["La", "4e", 0.1556, 0.2299, 0.404], ["Sb", "4e", 0.3352, 0.7342, 0.2016], ["O", "4e", 0.122, 0.5266, 0.1728], ["O", "4e", 0.1701, 0.5038, 0.6363], ["O", "4e", 0.3319, 0.6567, 0.9488], ["O", "4e", 0.4444, 0.083, 0.7882]], "relaxed_in": "r²SCAN", "starting_structure": "a calculated one from the Alexandria database"}, "ground_state": {"method": "r²SCAN", "program": "dft", "energy_above_hull_meV_per_atom": 0, "band_gap_eV": 3.04, "band_gap_with_spin_orbit_eV": 3.04, "magnetic_order": "none"}, "notes_on_the_results": {"notes": ["At their nearest, the two edges' k-points lie 0.29 Å⁻¹ apart."]}, "run_times": {"this_property": ["HSE06 single point with band energies, 2 runs (24 atoms, 18 k-points): 15 s (bands at 1 k-point) and 25 s (bands at 7 k-points) on 16 vCPUs (AMD EPYC).", "HSE06+SOC single point with band energies (24 atoms, 18 k-points, bands at 1 k-point): 90 s on 32 vCPUs (AMD EPYC).", "Together these used 59 vCPU-minutes."]}}